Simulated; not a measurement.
{"formula": "YOF", "space_group": "F-43m", "property": "band gap", "method": {"name": "HSE06, without phonons or spin–orbit coupling, but for the values that name the coupling", "program": "dft"}, "notes": ["HSE06's band edges were sought on its k-mesh, at points where the ground state's bands lie at or near their edges, and where its own levels pointed to a narrower gap. So a place that symmetry doesn't fix is usually taken from those bands, and is only rough.", "Coordinates of k are in the reciprocal axes of the conventional cell."], "values": {"band_gap_eV": 7.53, "gap_type": "indirect", "valence_top_at": "near k = (1, 0.17, 0.17)", "conduction_bottom_at": "X", "least_direct_gap_eV": 7.57, "least_direct_gap_at": "X", "band_gap_with_spin_orbit_eV": 7.51}, "measured": ["Measured on YOF (R-3m): band gap 7.2 eV (powder)."], "structure": {"cell": {"a": 5.382}, "sites": [["Y", "4a", 0, 0, 0], ["O", "4c", 0.25, 0.25, 0.25], ["F", "4d", 0.75, 0.75, 0.75]], "relaxed_in": "r²SCAN", "starting_structure": "a calculated one from the Materials Project"}, "ground_state": {"method": "r²SCAN", "program": "dft", "energy_above_hull_meV_per_atom": 47, "band_gap_eV": 6.31, "magnetic_order": "none"}, "notes_on_the_results": {"notes": ["At their nearest, the two edges' k-points lie 0.28 Å⁻¹ apart.", "The gap with spin–orbit coupling is HSE06's, less the 0.02 eV that the coupling takes from the gap in r²SCAN on this structure.", "The remaining notes are on the crystal's structure and ground state.", "The crystal lies 47 meV per atom above another structure of this formula, a measured one (COD 2106385) in space group R-3m."], "on_the_method": {"known_error": "In our tests on 19 crystals other than halides to which it gave over 6 eV, HSE06 missed the measured gap, mostly an edge of absorption, by 0.65 eV on average, and was usually too narrow."}}, "run_times": {"this_property": ["HSE06 single point with band energies (3 atoms, 5×5×5 k-mesh, bands at 5 k-points): 7 s on 16 vCPUs (AMD EPYC).", "r²SCAN+SOC single point with band energies (3 atoms, 6×6×6 k-mesh, with a search for the band edges over many further k-points): 7 s on 4 vCPUs (AMD EPYC).", "Together these used 2.3 vCPU-minutes.", "Of these, the runs added for a study of the band edges with spin–orbit coupling (methods run: r²SCAN+SOC) used 28 vCPU-seconds.", "A calculation may also rest on runs that weren't added for it."]}}